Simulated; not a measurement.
{"series": "Ru(cymene)(chd)* → Ru(cymene)* + chd* (cymene is p-cymene, C10H14) (chd is 1,3-cyclohexadiene, C6H8) on Ru(0001)", "what_changes": "the layer that covers the face", "about": "These values are gathered from the members' own records, and the series may have further members that aren't given here. A pair of members is compared in the methods that have both. The methods disagree on it if two put it in opposite orders, each by more than any stated margin, and it's otherwise too close to tell if one is within that margin. Signs are counted likewise. A percentage is null where the mean size is within the margin. Agreement between methods doesn't show that they're right.", "quantities": [{"quantity": "the top above the free molecule, in eV", "methods_and_checks": ["Plane-wave PAW DFT. rev-vdW-DF2 made the structures and vibrations, from starts that learned potentials proposed, and r²SCAN+rVV10, optB88-vdW and RPBE are single points on those structures. optB88-vdW is close kin to rev-vdW-DF2, so their agreement shows little. RPBE has no dispersion, so it binds large fragments too weakly, to the slab and to each other. A star marks what is adsorbed. Energies are electronic, with no zero-point energy unless they say so. PET-MAD ran with D3 dispersion. A covered cell keeps its whole layer, and no barrier to getting through that is counted. Against 15 barriers of small molecules on Ru, Rh, Ir and NiAl, derived from measurements (three are those of functionals that match molecular beams, one of them RPBE), the mean absolute error was 0.41 eV (46% of the mean size) in rev-vdW-DF2, 0.50 (55%) in r²SCAN+rVV10, 0.35 (39%) in optB88-vdW and 0.16 (18%) in RPBE. On average rev-vdW-DF2 put the 7 from the gas 0.56 eV (77%) too low, the 5 splittings on the surface 0.29 eV (31%) too low and the 3 recombinations 0.28 eV (22%) too high. In rev-vdW-DF2, 29 differences between them of over 0.2 eV (0.87 on average) were 58% off, and 86% had the right sign. So rev-vdW-DF2 missed our pass mark (0.2 eV and 25%, with differences under 50% off and 85% right in sign). RPBE met it. Trends between faces are barely tested. No measured case had a halogen, a precursor or a large ligand, or was on Mo or a silicide. That check is of clean faces. Among spectators only two values were checked, water's binding among O on Ru and CO's barrier to burning among O on Rh (with 0.44 of a layer, against the measured 0.5), and the mean absolute error was 0.18 eV (20% of the mean size) in rev-vdW-DF2, 0.33 (37%) in r²SCAN+rVV10, 0.18 (21%) in optB88-vdW and 0.27 (30%) in RPBE. These are too few for a pass."], "members": [{"member": "cymene*, 1 in the cell, or 0.6 a nm² (cymene is p-cymene, C10H14)", "note": "The saddle's mode hardly changes the reacting Ru–C distance, so it's mainly another motion, such as a turn, a slide or an approach to the slab. Its own record lists doubts.", "r²SCAN+rVV10": 2.04, "optB88-vdW": 1.93, "RPBE": 5.57}, {"member": "NH*, 9 in the cell, or 5.7 a nm²", "note": "Its own record lists doubts.", "r²SCAN+rVV10": 1.07, "optB88-vdW": 1.2, "RPBE": 3.85}]}]}